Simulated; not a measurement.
{"material": "amorphous SiO₂/largely crystalline HfO₂ with an oxide layer of 50% Li and 50% P", "family": "dipole layers between amorphous silica and largely crystalline hafnia", "design": {"dopant": "Li", "codopant": "P", "share": 50}, "added_cations_1e14_per_cm2": {"Li": 3.63, "P": 3.63}, "method": "Learned potentials made this structure. NEP89 quenched the two films, and PET-MAD relaxed them, and then, with every mass set to 25 u, melted the middle of the stack at 5000 K, held it at 3200 K for 4.5 ps, cooled it to 1400 K in 9 ps and then to 100 K, and relaxed it. r²SCAN at 500 eV (PAW, Γ point, dipole correction) then relaxed it for up to 12 steps, towards 0.12 eV/Å. Atoms tagged 0 stayed where the potentials put them, and those tagged 2 moved as one body. The undoped stacks' and crystalline oxides' values were calculated beforehand in the DFT code, with the same PAW files. A threshold shift is the vacuum step of a blank, which is the same stack with a layer of HfO₂, less this stack's. In trials with P alone, no chain of bonds joined the silica to the hafnia in 3 of 16 cells. The shift of such a cell is that of two separate faces with the oxide between them, and not of a bonded gate stack.", "check_against_measurements": "This method missed its check: for six elements, differences between mean shifts were 0.32 V off, where 0.25 was allowed and predicting no change gives 0.44. That supports a large change's direction, and not its size. The other quantities are unchecked. No measured shift was compared for Li. No measured shift was compared for P.", "limits": "There is no silicon channel, gate metal or fixed charge, and the layer was put at the interface by hand. The potentials have no explicit long-range electrostatics. PET-MAD's energies favour large dipoles more than r²SCAN's do, so it probably exaggerates differences between layers. The slab's free faces can set its gap. The melt's height is fixed by an assumed volume for each oxide, which the added thickness mostly repeats.", "note": "This is one small glass. Its step scatters from glass to glass by 0.6 to 1.2 V, depending on the layer, so only the mean of many is a prediction. A state's shares are as the DFT code divides it among the atoms, and another division would give other shares.", "zero_of_the_shifts": "The blank only adds HfO₂ to HfO₂, which should shift nothing, yet its vacuum step lies 0.26 ± 0.05 V from that of the stack with no layer, for an unknown cause. So the zero of these shifts is unsure by about that much, and those from the blank were mostly more negative than the measured ones.", "threshold_shift_of_all_cells_V": {"mean": -0.717, "standard_error": 0.1, "cells": 127, "mean_from_the_stack_with_no_layer": -0.445}, "r2SCAN": {"vacuum_step_hafnia_less_silica_eV": -0.722, "slab_gap_eV": 4.325, "highest_filled_state_shares": {"Si": 0.0, "O": 0.94, "Hf": 0.05, "P": 0.0, "Li": 0.01}, "lowest_empty_state_shares": {"Si": 0.0, "O": 0.39, "Hf": 0.61, "P": 0.0, "Li": 0.0}, "threshold_shift_V": -1.21, "largest_force_left_eV_per_angstrom": 0.1, "dopants": {"Li": {"effective_coordination_number": 2.59, "oxygen_bond_angstrom": 1.912, "share_of_its_oxygens_on_Si": 0.36, "share_of_its_oxygens_on_Hf": 0.55}, "P": {"effective_coordination_number": 3.93, "oxygen_bond_angstrom": 1.538, "share_of_its_oxygens_on_Si": 0.06, "share_of_its_oxygens_on_Hf": 0.81}}, "Si_O_Si_bridges": 44, "oxygens_on_one_Si": 7, "O_O_bonds": 0}, "structure_from_the_learned_potentials": {"cell_angstrom": [10.5, 10.5, 29.0], "elements": "Si O O O O Si Si O O O Si O Si O O Si Si O Si Si O O O O O O O Si O O Si O O O O O O O Si O Si Si O O Si O Si O O O O Si O O O O Si O O O Si O O Si O O Si O O Si Si Si O Hf Hf O O O O O O O O Hf O Hf O O O O O Hf O Hf O Hf O O O O O Hf Hf O O Hf Hf O O O O O Hf Hf O O O O Hf Hf O O O O Hf Hf O O O O Hf Hf O O Hf Hf O Hf Hf O O O Hf O P Li O O P O O Li Li O O O O O O Li P P O O", "tags": "00000101101101110010101010110010110000110110010101101101111000011010010022122212111111222121212112212111221211122211112212211211122222211221221111111111111111111111", "positions_angstrom": [[2.89, 8.423, 5.835], [7.888, 6.806, 6.183], [8.286, 2.009, 7.161], [9.665, 8.575, 5.687], [4.387, 8.602, 5.259], [6.993, 2.369, 12.141], [6.776, 9.222, 8.716], [1.802, 2.273, 10.535], [9.312, 6.261, 12.45], [8.072, 8.752, 7.852], [1.424, 1.057, 11.593], [0.479, 8.289, 12.024], [1.938, 3.24, 6.902], [7.012, 10.168, 9.979], [4.181, 3.469, 9.85], [8.062, 6.55, 9.527], [1.843, 8.073, 8.376], [3.144, 2.26, 6.422], [4.544, 8.861, 13.049], [1.388, 6.0, 6.377], [6.268, 2.335, 10.685], [4.971, 0.527, 5.67], [1.957, 10.223, 10.936], [1.742, 9.541, 5.478], [7.516, 5.562, 10.721], [8.966, 5.626, 8.371], [6.77, 7.59, 9.353], [7.991, 5.278, 12.255], [0.643, 9.047, 7.835], [0.4, 2.81, 6.598], [10.46, 2.235, 10.002], [2.182, 4.626, 6.139], [3.185, 8.399, 12.266], [6.002, 2.515, 13.4], [7.006, 9.18, 5.424], [5.868, 2.868, 6.114], [1.496, 6.551, 7.908], [10.315, 5.756, 6.079], [1.915, 8.662, 11.348], [9.368, 7.364, 10.13], [8.16, 8.385, 6.258], [7.18, 9.956, 11.624], [7.676, 0.885, 12.222], [10.125, 0.452, 6.207], [8.85, 5.644, 6.748], [2.039, 1.123, 13.068], [0.329, 9.528, 6.297], [2.081, 7.934, 9.931], [4.987, 1.571, 8.173], [8.104, 3.611, 12.362], [5.298, 1.56, 16.223], [9.874, 1.693, 7.179], [10.33, 1.247, 11.332], [5.681, 9.614, 12.137], [2.157, 7.042, 5.399], [0.587, 2.643, 14.428], [5.761, 6.252, 14.291], [9.921, 3.667, 10.001], [8.298, 8.82, 12.018], [5.635, 9.435, 7.589], [4.702, 1.822, 6.581], [6.578, 3.609, 8.475], [3.113, 8.473, 7.452], [9.487, 7.722, 11.714], [5.517, 9.676, 16.647], [1.97, 3.516, 8.487], [2.593, 3.725, 9.974], [10.328, 1.296, 8.664], [8.047, 4.34, 6.284], [5.498, 2.714, 9.308], [7.188, 3.207, 7.006], [5.518, 9.542, 5.976], [3.496, 2.064, 21.913], [10.496, 0.593, 23.306], [1.676, 7.079, 17.263], [6.992, 2.063, 21.917], [5.241, 4.551, 23.683], [5.247, 6.992, 23.734], [5.803, 6.075, 18.873], [5.248, 9.8, 23.679], [9.872, 3.991, 17.653], [8.622, 5.82, 19.794], [8.853, 8.675, 20.135], [3.3, 9.804, 16.119], [5.871, 6.777, 15.82], [10.355, 4.645, 19.661], [10.493, 4.591, 21.726], [10.49, 7.315, 21.92], [0.001, 9.842, 21.722], [1.488, 3.366, 19.892], [1.749, 9.797, 23.677], [5.559, 7.523, 17.615], [3.493, 4.592, 21.727], [3.315, 9.642, 19.569], [10.494, 2.066, 21.92], [6.855, 4.511, 19.519], [1.745, 8.579, 20.05], [3.494, 7.312, 21.923], [8.742, 4.551, 23.681], [0.446, 6.331, 18.789], [6.998, 7.31, 21.914], [1.883, 1.957, 18.458], [9.088, 7.339, 18.557], [8.939, 4.283, 15.339], [1.748, 1.739, 23.729], [3.497, 0.593, 23.304], [4.969, 3.134, 14.948], [8.74, 6.995, 23.741], [7.294, 8.408, 18.168], [5.218, 8.874, 20.002], [8.808, 3.242, 19.996], [3.5, 9.837, 21.722], [6.994, 5.845, 23.31], [8.742, 3.181, 22.208], [2.135, 0.943, 15.548], [8.638, 0.592, 19.488], [4.646, 4.204, 16.735], [1.793, 0.593, 19.969], [6.993, 0.595, 23.308], [8.744, 8.431, 22.205], [3.588, 8.264, 17.821], [1.742, 4.547, 23.682], [8.748, 9.804, 23.674], [5.283, 3.532, 20.151], [8.654, 2.153, 18.15], [1.744, 8.428, 22.205], [0.116, 1.252, 18.071], [1.891, 8.497, 15.911], [2.349, 3.45, 17.134], [5.242, 1.744, 23.736], [5.243, 3.183, 22.208], [5.247, 8.429, 22.207], [1.738, 6.99, 23.735], [6.995, 9.841, 21.725], [10.489, 5.843, 23.311], [7.081, 9.785, 19.662], [7.174, 3.37, 17.93], [1.745, 3.181, 22.206], [3.491, 5.843, 23.313], [3.056, 5.568, 18.302], [8.742, 1.744, 23.735], [6.995, 4.588, 21.726], [0.031, 10.067, 19.55], [0.254, 5.911, 16.206], [9.498, 5.059, 16.476], [9.451, 3.24, 13.975], [5.192, 7.451, 13.41], [4.765, 4.98, 14.182], [3.241, 4.703, 17.041], [4.123, 9.744, 14.307], [8.472, 6.056, 17.073], [0.392, 5.277, 9.888], [2.844, 5.171, 14.087], [3.079, 2.936, 14.358], [0.014, 8.728, 18.036], [5.973, 0.658, 18.578], [2.068, 4.934, 10.779], [7.084, 5.748, 13.497], [7.634, 0.79, 16.792], [3.941, 4.932, 19.927], [6.135, 0.557, 17.031], [1.879, 1.933, 14.427], [3.182, 0.404, 17.922], [2.76, 5.712, 15.96]]}, "structure_after_r2SCAN": {"cell_angstrom": [10.5, 10.5, 29.0], "elements": "Si O O O O Si Si O O O Si O Si O O Si Si O Si Si O O O O O O O Si O O Si O O O O O O O Si O Si Si O O Si O Si O O O O Si O O O O Si O O O Si O O Si O O Si O O Si Si Si O Hf Hf O O O O O O O O Hf O Hf O O O O O Hf O Hf O Hf O O O O O Hf Hf O O Hf Hf O O O O O Hf Hf O O O O Hf Hf O O O O Hf Hf O O O O Hf Hf O O Hf Hf O Hf Hf O O O Hf O P Li O O P O O Li Li O O O O O O Li P P O O", "tags": "00000101101101110010101010110010110000110110010101101101111000011010010022122212111111222121212112212111221211122211112212211211122222211221221111111111111111111111", "positions_angstrom": [[2.89, 8.423, 5.835], [7.888, 6.806, 6.183], [8.286, 2.009, 7.161], [9.665, 8.575, 5.687], [4.387, 8.602, 5.259], [6.979, 2.314, 12.104], [6.776, 9.222, 8.716], [1.786, 2.238, 10.51], [9.276, 6.203, 12.442], [8.072, 8.752, 7.852], [1.372, 1.001, 11.539], [0.471, 8.223, 12.037], [1.938, 3.24, 6.902], [7.03, 10.155, 9.976], [4.18, 3.462, 9.847], [8.052, 6.542, 9.521], [1.843, 8.073, 8.376], [3.144, 2.26, 6.422], [4.53, 8.803, 12.981], [1.388, 6.0, 6.377], [6.25, 2.269, 10.655], [4.971, 0.527, 5.67], [1.814, 10.171, 10.808], [1.742, 9.541, 5.478], [7.491, 5.548, 10.694], [8.966, 5.626, 8.371], [6.77, 7.592, 9.347], [7.948, 5.235, 12.227], [0.643, 9.047, 7.835], [0.4, 2.81, 6.598], [10.452, 2.255, 9.988], [2.182, 4.626, 6.139], [3.193, 8.428, 12.14], [5.987, 2.432, 13.349], [7.006, 9.18, 5.424], [5.868, 2.868, 6.114], [1.496, 6.551, 7.908], [10.315, 5.756, 6.079], [1.867, 8.633, 11.31], [9.365, 7.333, 10.138], [8.16, 8.385, 6.258], [7.196, 9.912, 11.616], [7.685, 0.844, 12.206], [10.125, 0.452, 6.207], [8.85, 5.644, 6.748], [2.007, 0.958, 13.001], [0.329, 9.528, 6.297], [2.037, 7.862, 9.922], [4.987, 1.571, 8.173], [8.071, 3.567, 12.283], [5.184, 1.333, 16.078], [9.874, 1.693, 7.179], [10.288, 1.289, 11.326], [5.709, 9.523, 12.106], [2.157, 7.042, 5.399], [0.574, 2.522, 14.315], [5.654, 6.132, 14.221], [9.924, 3.69, 9.971], [8.308, 8.782, 12.02], [5.635, 9.435, 7.589], [4.702, 1.822, 6.581], [6.578, 3.609, 8.475], [3.113, 8.473, 7.452], [9.475, 7.669, 11.726], [5.396, 9.432, 16.496], [1.97, 3.516, 8.487], [2.589, 3.697, 9.977], [10.328, 1.296, 8.664], [8.047, 4.34, 6.284], [5.494, 2.709, 9.3], [7.188, 3.207, 7.006], [5.518, 9.542, 5.976], [3.39, 1.716, 21.672], [10.39, 0.245, 23.065], [1.519, 6.899, 17.071], [6.886, 1.715, 21.677], [5.135, 4.202, 23.442], [5.141, 6.644, 23.493], [5.674, 5.768, 18.748], [5.142, 9.452, 23.438], [9.783, 3.695, 17.388], [8.515, 5.494, 19.576], [8.759, 8.363, 19.9], [3.212, 9.601, 15.97], [5.735, 6.588, 15.766], [10.248, 4.325, 19.424], [10.387, 4.243, 21.485], [10.384, 6.966, 21.68], [-0.105, 9.494, 21.481], [1.379, 3.047, 19.673], [1.642, 9.449, 23.436], [5.395, 7.272, 17.578], [3.387, 4.244, 21.486], [3.191, 9.353, 19.365], [10.388, 1.718, 21.679], [6.745, 4.17, 19.279], [1.63, 8.264, 19.804], [3.388, 6.964, 21.682], [8.636, 4.203, 23.44], [0.316, 6.016, 18.569], [6.892, 6.962, 21.674], [1.773, 1.669, 18.225], [8.957, 7.005, 18.342], [8.85, 4.043, 15.075], [1.642, 1.391, 23.488], [3.391, 0.245, 23.063], [4.941, 2.994, 14.908], [8.634, 6.647, 23.5], [7.19, 8.105, 17.966], [5.119, 8.54, 19.705], [8.698, 2.911, 19.738], [3.394, 9.489, 21.482], [6.888, 5.496, 23.069], [8.636, 2.833, 21.967], [2.037, 0.787, 15.481], [8.554, 0.276, 19.229], [4.532, 4.035, 16.658], [1.656, 0.288, 19.739], [6.887, 0.247, 23.068], [8.638, 8.082, 21.965], [3.419, 8.036, 17.628], [1.636, 4.199, 23.441], [8.642, 9.456, 23.433], [5.185, 3.177, 19.901], [8.567, 1.853, 17.89], [1.637, 8.08, 21.964], [0.02, 0.949, 17.822], [1.809, 8.299, 15.687], [2.24, 3.248, 16.996], [5.136, 1.396, 23.495], [5.137, 2.835, 21.967], [5.141, 8.081, 21.966], [1.632, 6.641, 23.494], [6.889, 9.492, 21.484], [10.383, 5.495, 23.07], [6.999, 9.493, 19.436], [7.09, 3.082, 17.656], [1.639, 2.833, 21.965], [3.385, 5.494, 23.072], [2.925, 5.385, 18.153], [8.636, 1.395, 23.494], [6.889, 4.24, 21.486], [-0.078, 9.757, 19.309], [0.116, 5.698, 15.982], [9.395, 4.792, 16.239], [9.45, 3.031, 13.731], [5.062, 7.359, 13.388], [4.712, 4.828, 14.074], [3.104, 4.516, 16.902], [4.074, 9.728, 14.189], [8.334, 5.733, 16.864], [0.401, 5.29, 9.925], [2.791, 4.96, 13.939], [3.072, 2.748, 14.28], [-0.085, 8.394, 17.788], [5.926, 0.412, 18.393], [2.058, 4.883, 10.815], [7.009, 5.711, 13.431], [7.526, 0.507, 16.542], [3.855, 4.602, 19.706], [6.033, 0.306, 16.844], [1.848, 1.785, 14.353], [3.136, 0.172, 17.767], [2.637, 5.487, 15.795]]}, "run_times": ["melt and quench of 2 cells with the learned potential PET-MAD, 64 runs (164 atoms): 2,331 to 5,961 s each on 4 vCPUs (AMD EPYC, Intel Xeon).", "r²SCAN relaxation, 128 runs (164 atoms): 110 to 1,378 s each on 16 vCPUs (AMD EPYC, Intel Xeon).", "HSE06 single point, 4 runs (164 atoms): 411 to 694 s each on 16 vCPUs (AMD EPYC, Intel Xeon)."]}